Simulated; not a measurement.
{"series": "Ions by the loss of Cl from WOCl4L (L neutral), in the gas", "what_changes": "the ligand L", "about": "These values are gathered from the members' own records, and the series may have further members that aren't given here. A pair of members is compared in the methods that have both. The methods disagree on it if two put it in opposite orders, each by more than any stated margin, and it's otherwise too close to tell if one is within that margin. Signs are counted likewise. A percentage is null where the mean size is within the margin. Agreement between methods doesn't show that they're right.", "quantities": [{"quantity": "the threshold at 0 K of dissociative attachment, with the electron on what is lost, in eV"}, {"quantity": "the threshold at 0 K of dissociative ionisation, in eV", "methods_and_checks": ["A threshold is the least energy that an electron has to bring for the parts at rest, with no barrier or resonance calculated, and a negative one means that the step gives out energy. Single points in PySCF, in a triple-zeta basis with diffuse functions (quadruple zeta for CCSD(T)), on ωB97X-D3(BJ) structures, with a shared spin–orbit shift and, unless the value is vertical, zero-point energy. A member may never have been made. Each ion has the lowest form that any start reached. Other isomers weren't searched for, and may lie lower. The check that follows covers only the members that are marked as within it. On 16 measured thresholds of dissociative ionisation (of halomethanes, three hydrides and three carbonyls), ωB97M-V is off by a mean of 0.25 eV (2.1%), which passes the limit of 3% that was set beforehand, as do its trends."], "members": [{"member": "e⁻ + WOCl4(C2H4) → WOCl3(C2H4)⁺ + Cl + 2 e⁻ (L = C2H4, ethylene)", "ωB97M-V": 10.63, "PBE0-D3(BJ)": 10.57, "r²SCAN-D4": 10.62, "B2GP-PLYP-D3(BJ)": 10.55}, {"member": "e⁻ + WOCl4(PMe3) → WOCl3(PMe3)⁺ + Cl + 2 e⁻ (L = PMe3, trimethylphosphine)", "ωB97M-V": 9.57, "PBE0-D3(BJ)": 9.5, "r²SCAN-D4": 9.55, "B2GP-PLYP-D3(BJ)": 9.59}, {"member": "e⁻ + WOCl4(NHMe2) → WOCl3(NHMe2)⁺ + Cl + 2 e⁻ (L = NHMe2, dimethylamine)", "ωB97M-V": 9.96, "PBE0-D3(BJ)": 9.89, "r²SCAN-D4": 9.92, "B2GP-PLYP-D3(BJ)": 9.91}, {"member": "e⁻ + WOCl4(py) → WOCl3(py)⁺ + Cl + 2 e⁻ (L = py, pyridine)", "ωB97M-V": 9.86, "PBE0-D3(BJ)": 9.77, "r²SCAN-D4": 9.81, "B2GP-PLYP-D3(BJ)": 9.81}, {"member": "e⁻ + WOCl4(NCMe) → WOCl3(NCMe)⁺ + Cl + 2 e⁻ (L = NCMe, acetonitrile)", "ωB97M-V": 10.04, "PBE0-D3(BJ)": 9.97, "r²SCAN-D4": 10.01, "B2GP-PLYP-D3(BJ)": 10.01}, {"member": "e⁻ + WOCl4(OH2) → WOCl3(OH2)⁺ + Cl + 2 e⁻ (L = OH2, aqua)", "ωB97M-V": 10.57, "PBE0-D3(BJ)": 10.53, "r²SCAN-D4": 10.57, "B2GP-PLYP-D3(BJ)": 10.52, "CCSD(T)": 10.53}, {"member": "e⁻ + WOCl4(OMe2) → WOCl3(OMe2)⁺ + Cl + 2 e⁻ (L = OMe2, dimethyl ether)", "ωB97M-V": 10.24, "PBE0-D3(BJ)": 10.19, "r²SCAN-D4": 10.2, "B2GP-PLYP-D3(BJ)": 10.18}, {"member": "e⁻ + WOCl4(thf) → WOCl3(thf)⁺ + Cl + 2 e⁻ (L = thf, tetrahydrofuran)", "ωB97M-V": 10.03, "PBE0-D3(BJ)": 9.97, "r²SCAN-D4": 9.97, "B2GP-PLYP-D3(BJ)": 9.97}, {"member": "e⁻ + WOCl4(SMe2) → WOCl3(SMe2)⁺ + Cl + 2 e⁻ (L = SMe2, dimethyl sulfide)", "ωB97M-V": 10.05, "PBE0-D3(BJ)": 9.96, "r²SCAN-D4": 9.99, "B2GP-PLYP-D3(BJ)": 9.99}], "agreement": {"margin": 0.05, "all methods": {"on_each_member's_sign": {"agree": 9, "disagree": 0}, "on_each_pair's_order": {"agree": 31, "disagree": 0, "too_close_to_tell": 5}}, "PBE0-D3(BJ) against ωB97M-V": {"on_each_member's_sign": {"agree": 9, "disagree": 0}, "on_each_pair's_order": {"agree": 32, "disagree": 0, "too_close_to_tell": 4}, "mean_difference": -0.0667, "mean_absolute_difference_as_percent_of_the_mean_size": 0.7, "mean_absolute_difference_in_changes_between_members_as_percent_of_their_mean_size": 5.0}, "r²SCAN-D4 against ωB97M-V": {"on_each_member's_sign": {"agree": 9, "disagree": 0}, "on_each_pair's_order": {"agree": 31, "disagree": 0, "too_close_to_tell": 5}, "mean_difference": -0.0344, "mean_absolute_difference_as_percent_of_the_mean_size": 0.3, "mean_absolute_difference_in_changes_between_members_as_percent_of_their_mean_size": 6.6}, "B2GP-PLYP-D3(BJ) against ωB97M-V": {"on_each_member's_sign": {"agree": 9, "disagree": 0}, "on_each_pair's_order": {"agree": 32, "disagree": 0, "too_close_to_tell": 4}, "mean_difference": -0.0467, "mean_absolute_difference_as_percent_of_the_mean_size": 0.5, "mean_absolute_difference_in_changes_between_members_as_percent_of_their_mean_size": 7.5}}}, {"quantity": "the threshold at 0 K of dissociative attachment, with the electron on what remains, in eV"}]}